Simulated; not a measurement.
{"formula": "Sc5Cu4Zn", "space_group": "P4/mmm", "property": "plasma frequency and Fermi velocity", "method": {"name": "r²SCAN", "program": "The DFT code and BoltzTraP2 26.3.1", "known_error": "In our tests on 28 metals, its plasma frequencies missed the measured ones by 13% in the median and were mostly too high, most of all in the magnets Fe and FeSn, at 1.7 and 2.6 times the measured."}, "notes": ["BoltzTraP2 interpolated the bands from 304 irreducible k-points. The sums over the Fermi surface are at 300 K, without spin–orbit coupling. The plasma frequency is Drude's, unscreened. All electrons are taken to have one mean free path λ, which isn't calculated. Correlations that make electrons heavier are left out."], "values": {"plasma_frequency_eV": 4.86, "rms_fermi_velocity_1e5_m_per_s": 4.97, "resistivity_times_mean_free_path_1e-16_ohm_m2": 10.7, "lowest_plasma_frequency_eV": 4.43, "highest_plasma_frequency_eV": 5.06, "resistivity_times_mean_free_path_along_best_axis_1e-16_ohm_m2": 9.76, "resistivity_times_mean_free_path_along_worst_axis_1e-16_ohm_m2": 13.4}, "structure": {"cell": {"a": 3.253, "c": 16.305}, "sites": [["Sc", "1a", 0, 0, 0], ["Sc", "2g", 0, 0, 0.1974], ["Sc", "2g", 0, 0, 0.3943], ["Cu", "2h", 0.5, 0.5, 0.0984], ["Cu", "2h", 0.5, 0.5, 0.2974], ["Zn", "1d", 0.5, 0.5, 0.5]], "relaxed_in": "r²SCAN", "starting_structure": "a calculated one from the Alexandria database"}, "ground_state": {"method": "r²SCAN", "program": "dft", "energy_above_hull_meV_per_atom": 1, "magnetic_order": "none"}, "notes_on_the_results": {"notes": ["The plasma frequency is 5.06 eV in the ab plane and 4.43 along c, with a root mean square of 4.86. On their own k-mesh, these sums have 0.63 states per eV and atom at the Fermi level.", "The resistivity times λ is 9.76 × 10⁻¹⁶ Ω m² in the ab plane and 13.4 along c, with a harmonic mean of 10.7."]}, "run_times": {"this_property": ["r²SCAN single point with band energies (10 atoms, 288 k-points, bands at 56 k-points): 22 s on 4 vCPUs (AMD EPYC).", "r²SCAN single point with band energies, 4 runs (10 atoms, 288 k-points): from 11 s (bands at 128 k-points) to 23 s (bands at 320 k-points) on 16 vCPUs (AMD EPYC), summing to 68 s.", "BoltzTraP2, band interpolation and Boltzmann transport, 3 runs (10 atoms, 9 bands): from 6 s (56 irreducible k-points) to 9 s (304 irreducible k-points) on 4 vCPUs (AMD EPYC), summing to 22 s.", "Together these used 21 vCPU-minutes."]}}